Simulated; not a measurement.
{"formula": "CsNH2SO3", "space_group": "Pnma", "property": "infrared spectrum", "method": {"name": "r²SCAN, from the harmonic vibrations at Γ and the Born charges", "program": "dft", "known_error": "In our tests of r²SCAN on 200 measured infrared and Raman lines of 41 crystals, half of the frequencies were within 1.6% and nine in ten within 7%, soft ones worst, but no intensity was compared with a measurement."}, "notes": ["By symmetry, the optical modes are 14Ag + 10B1g + 14B2g + 10B3g, seen in Raman spectra alone; 13B1u + 9B2u + 13B3u, seen in infrared spectra alone; and 10Au, seen in neither.", "Only a few kinds of bond are examined in naming a mode's motion, so it may also stretch others.", "The lines are at their harmonic, transverse frequencies, and a negative one is imaginary. Stability away from Γ wasn't calculated. Intensities are areas, averaged over directions and for a mole of the formula as it's written. A relative one has the largest as 100, and is null where symmetry forbids the line. Brackets give the direction of the field that is absorbed. Only the main shares of the kinetic energy are given.", "Harmonic stretches of bonds to H lie several per cent above the real ones.", "The remaining notes are on the crystal's structure and ground state.", "A real form can lie above another if it is made at high pressure or temperature. DFT can also misrank two forms, as r²SCAN puts rutile above anatase, and hcp Co above bcc.", "The gap in r²SCAN is typically 20 to 30% too narrow, by our tests."], "caution": "Some of these results are doubtful; see the notes after them.", "values": {"infrared_active_lines": 35, "strongest_line_cm-1": 1247, "its_intensity_km_per_mol": 519, "total_intensity_km_per_mol": 3372, "highest_polar_longitudinal_frequency_cm-1": 3501, "lines": [{"frequency_cm-1": -24, "symmetry": "B1g", "relative_intensity": null, "raman_active": true, "kinetic_energy": "O 66%, N 25%", "motion": "turns NH₂SO₃ groups"}, {"frequency_cm-1": 15, "symmetry": "B3g", "relative_intensity": null, "raman_active": true, "kinetic_energy": "O 58%, N 23%", "motion": "turns NH₂SO₃ groups"}, {"frequency_cm-1": 32, "symmetry": "B1u (∥ c)", "relative_intensity": 0, "raman_active": false, "kinetic_energy": "Cs 61%, O 17%"}, {"frequency_cm-1": 32, "symmetry": "Au", "relative_intensity": null, "raman_active": false, "kinetic_energy": "Cs 80%"}, {"frequency_cm-1": 37, "symmetry": "B3u (∥ a)", "relative_intensity": 0, "raman_active": false, "kinetic_energy": "Cs 63%, O 16%"}, {"frequency_cm-1": 43, "symmetry": "Ag", "relative_intensity": null, "raman_active": true, "kinetic_energy": "Cs 87%"}, {"frequency_cm-1": 49, "symmetry": "B2g", "relative_intensity": null, "raman_active": true, "kinetic_energy": "Cs 87%"}, {"frequency_cm-1": 57, "symmetry": "B2g", "relative_intensity": null, "raman_active": true, "kinetic_energy": "Cs 76%, O 15%"}, {"frequency_cm-1": 59, "symmetry": "B1g", "relative_intensity": null, "raman_active": true, "kinetic_energy": "Cs 98%"}, {"frequency_cm-1": 59, "symmetry": "Ag", "relative_intensity": null, "raman_active": true, "kinetic_energy": "Cs 77%"}, {"frequency_cm-1": 61, "symmetry": "B3g", "relative_intensity": null, "raman_active": true, "kinetic_energy": "Cs 87%"}, {"frequency_cm-1": 62, "symmetry": "B2u (∥ b)", "relative_intensity": 6, "raman_active": false, "kinetic_energy": "Cs 39%, O 37%, S 18%"}, {"frequency_cm-1": 63, "symmetry": "Au", "relative_intensity": null, "raman_active": false, "kinetic_energy": "O 60%, S 22%", "motion": "shifts NH₂SO₃ groups"}, {"frequency_cm-1": 76, "symmetry": "Au", "relative_intensity": null, "raman_active": false, "kinetic_energy": "O 72%", "motion": "turns NH₂SO₃ groups"}, {"frequency_cm-1": 79, "symmetry": "Ag", "relative_intensity": null, "raman_active": true, "kinetic_energy": "O 65%, S 27%", "motion": "shifts NH₂SO₃ groups"}, {"frequency_cm-1": 79, "symmetry": "B3u (∥ a)", "relative_intensity": 2, "raman_active": false, "kinetic_energy": "Cs 40%, O 31%, S 19%", "motion": "shifts NH₂SO₃ groups"}, {"frequency_cm-1": 79, "symmetry": "B3g", "relative_intensity": null, "raman_active": true, "kinetic_energy": "O 79%", "motion": "turns NH₂SO₃ groups"}, {"frequency_cm-1": 80, "symmetry": "Ag", "relative_intensity": null, "raman_active": true, "kinetic_energy": "O 38%, Cs 25%, S 20%", "motion": "shifts NH₂SO₃ groups"}, {"frequency_cm-1": 82, "symmetry": "B1u (∥ c)", "relative_intensity": 5, "raman_active": false, "kinetic_energy": "Cs 50%, O 26%, S 15%"}, {"frequency_cm-1": 82, "symmetry": "B2g", "relative_intensity": null, "raman_active": true, "kinetic_energy": "O 61%, Cs 20%, S 17%"}, {"frequency_cm-1": 84, "symmetry": "B1u (∥ c)", "relative_intensity": 2, "raman_active": false, "kinetic_energy": "O 65%, S 20%"}, {"frequency_cm-1": 91, "symmetry": "B3u (∥ a)", "relative_intensity": 7, "raman_active": false, "kinetic_energy": "O 56%, Cs 22%, S 22%", "motion": "shifts NH₂SO₃ groups"}, {"frequency_cm-1": 93, "symmetry": "B2u (∥ b)", "relative_intensity": 0, "raman_active": false, "kinetic_energy": "O 85%", "motion": "turns NH₂SO₃ groups"}, {"frequency_cm-1": 97, "symmetry": "B1g", "relative_intensity": null, "raman_active": true, "kinetic_energy": "O 74%"}, {"frequency_cm-1": 99, "symmetry": "B2g", "relative_intensity": null, "raman_active": true, "kinetic_energy": "O 39%, S 29%, N 16%", "motion": "shifts NH₂SO₃ groups"}, {"frequency_cm-1": 110, "symmetry": "B3u (∥ a)", "relative_intensity": 0, "raman_active": false, "kinetic_energy": "O 41%, N 34%, Cs 17%", "motion": "turns NH₂SO₃ groups"}, {"frequency_cm-1": 114, "symmetry": "B1u (∥ c)", "relative_intensity": 0, "raman_active": false, "kinetic_energy": "N 38%, O 37%, Cs 17%", "motion": "turns NH₂SO₃ groups"}, {"frequency_cm-1": 136, "symmetry": "B2g", "relative_intensity": null, "raman_active": true, "kinetic_energy": "O 37%, N 33%, S 23%", "motion": "shifts NH₂SO₃ groups"}, {"frequency_cm-1": 138, "symmetry": "Ag", "relative_intensity": null, "raman_active": true, "kinetic_energy": "O 43%, N 36%", "motion": "turns NH₂SO₃ groups"}, {"frequency_cm-1": 142, "symmetry": "B3g", "relative_intensity": null, "raman_active": true, "kinetic_energy": "O 68%, S 21%", "motion": "shifts NH₂SO₃ groups"}, {"frequency_cm-1": 143, "symmetry": "B1g", "relative_intensity": null, "raman_active": true, "kinetic_energy": "O 73%, S 18%"}, {"frequency_cm-1": 175, "symmetry": "Au", "relative_intensity": null, "raman_active": false, "kinetic_energy": "O 72%, N 23%", "motion": "turns NH₂SO₃ groups"}, {"frequency_cm-1": 179, "symmetry": "B2u (∥ b)", "relative_intensity": 7, "raman_active": false, "kinetic_energy": "O 71%, N 24%", "motion": "turns NH₂SO₃ groups"}, {"frequency_cm-1": 381, "symmetry": "Ag", "relative_intensity": null, "raman_active": true, "kinetic_energy": "O 58%, N 28%", "motion": "bends NH₂SO₃ groups"}, {"frequency_cm-1": 382, "symmetry": "B2g", "relative_intensity": null, "raman_active": true, "kinetic_energy": "O 57%, N 28%", "motion": "bends NH₂SO₃ groups"}, {"frequency_cm-1": 392, "symmetry": "B2u (∥ b)", "relative_intensity": 6, "raman_active": false, "kinetic_energy": "O 52%, H 28%, N 19%", "motion": "bends NH₂SO₃ groups"}, {"frequency_cm-1": 393, "symmetry": "Au", "relative_intensity": null, "raman_active": false, "kinetic_energy": "O 51%, H 31%, N 18%", "motion": "bends NH₂SO₃ groups"}, {"frequency_cm-1": 401, "symmetry": "B1u (∥ c)", "relative_intensity": 0, "raman_active": false, "kinetic_energy": "O 59%, N 30%", "motion": "bends NH₂SO₃ groups"}, {"frequency_cm-1": 402, "symmetry": "B3u (∥ a)", "relative_intensity": 3, "raman_active": false, "kinetic_energy": "O 60%, N 30%", "motion": "bends NH₂SO₃ groups"}, {"frequency_cm-1": 423, "symmetry": "B1g", "relative_intensity": null, "raman_active": true, "kinetic_energy": "O 57%, N 31%", "motion": "bends NH₂SO₃ groups"}, {"frequency_cm-1": 425, "symmetry": "B3g", "relative_intensity": null, "raman_active": true, "kinetic_energy": "O 58%, N 31%", "motion": "bends NH₂SO₃ groups"}, {"frequency_cm-1": 489, "symmetry": "Au", "relative_intensity": null, "raman_active": false, "kinetic_energy": "H 58%, O 17%, N 16%", "motion": "bends NH₂SO₃ groups"}, {"frequency_cm-1": 493, "symmetry": "B2u (∥ b)", "relative_intensity": 37, "raman_active": false, "kinetic_energy": "H 65%, N 16%", "motion": "bends NH₂SO₃ groups"}, {"frequency_cm-1": 538, "symmetry": "B3g", "relative_intensity": null, "raman_active": true, "kinetic_energy": "O 66%, S 17%, H 15%", "motion": "bends NH₂SO₃ groups"}, {"frequency_cm-1": 539, "symmetry": "B1g", "relative_intensity": null, "raman_active": true, "kinetic_energy": "O 66%, S 17%, H 16%", "motion": "bends NH₂SO₃ groups"}, {"frequency_cm-1": 546, "symmetry": "B2u (∥ b)", "relative_intensity": 0, "raman_active": false, "kinetic_energy": "O 61%, H 25%", "motion": "bends NH₂SO₃ groups"}, {"frequency_cm-1": 548, "symmetry": "Ag", "relative_intensity": null, "raman_active": true, "kinetic_energy": "O 65%, S 17%", "motion": "bends NH₂SO₃ groups"}, {"frequency_cm-1": 549, "symmetry": "Au", "relative_intensity": null, "raman_active": false, "kinetic_energy": "O 59%, H 28%", "motion": "bends NH₂SO₃ groups"}, {"frequency_cm-1": 551, "symmetry": "B2g", "relative_intensity": null, "raman_active": true, "kinetic_energy": "O 65%", "motion": "bends NH₂SO₃ groups"}, {"frequency_cm-1": 558, "symmetry": "B1u (∥ c)", "relative_intensity": 12, "raman_active": false, "kinetic_energy": "O 67%, S 20%", "motion": "bends NH₂SO₃ groups"}, {"frequency_cm-1": 560, "symmetry": "B3u (∥ a)", "relative_intensity": 0, "raman_active": false, "kinetic_energy": "O 68%, S 20%", "motion": "bends NH₂SO₃ groups"}, {"frequency_cm-1": 576, "symmetry": "Ag", "relative_intensity": null, "raman_active": true, "kinetic_energy": "O 59%, N 20%, S 19%", "motion": "bends NH₂SO₃ groups"}, {"frequency_cm-1": 577, "symmetry": "B3u (∥ a)", "relative_intensity": 13, "raman_active": false, "kinetic_energy": "O 54%, N 24%, S 19%", "motion": "bends NH₂SO₃ groups"}, {"frequency_cm-1": 583, "symmetry": "B1u (∥ c)", "relative_intensity": 4, "raman_active": false, "kinetic_energy": "O 56%, N 25%, S 17%", "motion": "bends NH₂SO₃ groups"}, {"frequency_cm-1": 587, "symmetry": "B2g", "relative_intensity": null, "raman_active": true, "kinetic_energy": "O 62%, N 19%, S 17%", "motion": "bends NH₂SO₃ groups"}, {"frequency_cm-1": 608, "symmetry": "B3g", "relative_intensity": null, "raman_active": true, "kinetic_energy": "H 89%", "motion": "bends NH₂SO₃ groups"}, {"frequency_cm-1": 608, "symmetry": "B1g", "relative_intensity": null, "raman_active": true, "kinetic_energy": "H 88%", "motion": "bends NH₂SO₃ groups"}, {"frequency_cm-1": 756, "symmetry": "Ag", "relative_intensity": null, "raman_active": true, "kinetic_energy": "N 50%, H 31%", "motion": "stretches N–S"}, {"frequency_cm-1": 760, "symmetry": "B2g", "relative_intensity": null, "raman_active": true, "kinetic_energy": "N 49%, H 31%", "motion": "stretches N–S"}, {"frequency_cm-1": 762, "symmetry": "B3u (∥ a)", "relative_intensity": 69, "raman_active": false, "kinetic_energy": "N 51%, S 23%, H 20%", "motion": "stretches N–S"}, {"frequency_cm-1": 777, "symmetry": "B1u (∥ c)", "relative_intensity": 15, "raman_active": false, "kinetic_energy": "N 50%, S 27%", "motion": "stretches N–S"}, {"frequency_cm-1": 860, "symmetry": "Ag", "relative_intensity": null, "raman_active": true, "kinetic_energy": "H 47%, N 21%, S 18%", "motion": "bends NH₂SO₃ groups"}, {"frequency_cm-1": 866, "symmetry": "B3u (∥ a)", "relative_intensity": 14, "raman_active": false, "kinetic_energy": "H 66%", "motion": "bends NH₂SO₃ groups"}, {"frequency_cm-1": 868, "symmetry": "B2g", "relative_intensity": null, "raman_active": true, "kinetic_energy": "H 46%, N 20%, S 17%", "motion": "bends NH₂SO₃ groups"}, {"frequency_cm-1": 873, "symmetry": "B1u (∥ c)", "relative_intensity": 2, "raman_active": false, "kinetic_energy": "H 73%", "motion": "bends NH₂SO₃ groups"}, {"frequency_cm-1": 1041, "symmetry": "Ag", "relative_intensity": null, "raman_active": true, "kinetic_energy": "O 81%, S 17%", "motion": "stretches S–O symmetrically"}, {"frequency_cm-1": 1044, "symmetry": "B1u (∥ c)", "relative_intensity": 21, "raman_active": false, "kinetic_energy": "O 82%, S 17%", "motion": "stretches S–O symmetrically"}, {"frequency_cm-1": 1044, "symmetry": "B2g", "relative_intensity": null, "raman_active": true, "kinetic_energy": "O 79%, S 18%", "motion": "stretches S–O symmetrically"}, {"frequency_cm-1": 1044, "symmetry": "B3u (∥ a)", "relative_intensity": 20, "raman_active": false, "kinetic_energy": "O 81%, S 17%", "motion": "stretches S–O symmetrically"}, {"frequency_cm-1": 1047, "symmetry": "Au", "relative_intensity": null, "raman_active": false, "kinetic_energy": "H 62%, O 26%", "motion": "bends NH₂SO₃ groups"}, {"frequency_cm-1": 1049, "symmetry": "B2u (∥ b)", "relative_intensity": 40, "raman_active": false, "kinetic_energy": "H 64%, O 24%", "motion": "bends NH₂SO₃ groups"}, {"frequency_cm-1": 1055, "symmetry": "B3g", "relative_intensity": null, "raman_active": true, "kinetic_energy": "H 83%", "motion": "bends NH₂SO₃ groups"}, {"frequency_cm-1": 1056, "symmetry": "B1g", "relative_intensity": null, "raman_active": true, "kinetic_energy": "H 83%", "motion": "bends NH₂SO₃ groups"}, {"frequency_cm-1": 1194, "symmetry": "Ag", "relative_intensity": null, "raman_active": true, "kinetic_energy": "O 55%, S 44%", "motion": "stretches S–O antisymmetrically"}, {"frequency_cm-1": 1201, "symmetry": "B3g", "relative_intensity": null, "raman_active": true, "kinetic_energy": "O 53%, S 46%", "motion": "stretches S–O antisymmetrically"}, {"frequency_cm-1": 1207, "symmetry": "B1u (∥ c)", "relative_intensity": 50, "raman_active": false, "kinetic_energy": "O 55%, S 45%", "motion": "stretches S–O antisymmetrically"}, {"frequency_cm-1": 1208, "symmetry": "B3u (∥ a)", "relative_intensity": 77, "raman_active": false, "kinetic_energy": "O 55%, S 45%", "motion": "stretches S–O antisymmetrically"}, {"frequency_cm-1": 1208, "symmetry": "B1g", "relative_intensity": null, "raman_active": true, "kinetic_energy": "O 52%, S 47%", "motion": "stretches S–O antisymmetrically"}, {"frequency_cm-1": 1237, "symmetry": "B2g", "relative_intensity": null, "raman_active": true, "kinetic_energy": "O 54%, S 45%", "motion": "stretches S–O antisymmetrically"}, {"frequency_cm-1": 1247, "symmetry": "B2u (∥ b)", "relative_intensity": 100, "raman_active": false, "kinetic_energy": "S 43%, O 36%, H 18%", "motion": "stretches S–O antisymmetrically"}, {"frequency_cm-1": 1249, "symmetry": "Au", "relative_intensity": null, "raman_active": false, "kinetic_energy": "S 42%, O 35%, H 20%", "motion": "stretches S–O antisymmetrically"}, {"frequency_cm-1": 1600, "symmetry": "B1u (∥ c)", "relative_intensity": 16, "raman_active": false, "kinetic_energy": "H 91%", "motion": "bends NH₂SO₃ groups"}, {"frequency_cm-1": 1602, "symmetry": "B3u (∥ a)", "relative_intensity": 0, "raman_active": false, "kinetic_energy": "H 90%", "motion": "bends NH₂SO₃ groups"}, {"frequency_cm-1": 1703, "symmetry": "Ag", "relative_intensity": null, "raman_active": true, "kinetic_energy": "H 93%", "motion": "bends NH₂SO₃ groups"}, {"frequency_cm-1": 1705, "symmetry": "B2g", "relative_intensity": null, "raman_active": true, "kinetic_energy": "H 93%", "motion": "bends NH₂SO₃ groups"}, {"frequency_cm-1": 3400, "symmetry": "Ag", "relative_intensity": null, "raman_active": true, "kinetic_energy": "H 96%", "motion": "stretches N–H symmetrically"}, {"frequency_cm-1": 3401, "symmetry": "B2g", "relative_intensity": null, "raman_active": true, "kinetic_energy": "H 96%", "motion": "stretches N–H symmetrically"}, {"frequency_cm-1": 3418, "symmetry": "B1u (∥ c)", "relative_intensity": 29, "raman_active": false, "kinetic_energy": "H 96%", "motion": "stretches N–H symmetrically"}, {"frequency_cm-1": 3420, "symmetry": "B3u (∥ a)", "relative_intensity": 16, "raman_active": false, "kinetic_energy": "H 96%", "motion": "stretches N–H symmetrically"}, {"frequency_cm-1": 3484, "symmetry": "B3g", "relative_intensity": null, "raman_active": true, "kinetic_energy": "H 91%", "motion": "stretches N–H antisymmetrically"}, {"frequency_cm-1": 3484, "symmetry": "B1g", "relative_intensity": null, "raman_active": true, "kinetic_energy": "H 91%", "motion": "stretches N–H antisymmetrically"}, {"frequency_cm-1": 3490, "symmetry": "Au", "relative_intensity": null, "raman_active": false, "kinetic_energy": "H 91%", "motion": "stretches N–H antisymmetrically"}, {"frequency_cm-1": 3491, "symmetry": "B2u (∥ b)", "relative_intensity": 75, "raman_active": false, "kinetic_energy": "H 91%", "motion": "stretches N–H antisymmetrically"}]}, "structure": {"cell": {"a": 8.625, "b": 6.577, "c": 8.49}, "sites": [["Cs", "4c", 0.1231, 0.25, 0.0803], ["N", "4c", 0.5029, 0.25, 1.0007], ["H", "8d", 0.0073, 0.1249, 0.4286], ["S", "4c", 0.1441, 0.25, 0.6334], ["O", "4c", 0.2943, 0.25, 0.5538], ["O", "8d", 0.1169, 0.0636, 0.7233]], "relaxed_in": "r²SCAN", "starting_structure": "a calculated one from the Materials Project"}, "ground_state": {"method": "r²SCAN", "program": "dft", "energy_above_hull_meV_per_atom": 86, "magnetic_order": "none"}, "notes_on_the_results": {"notes": ["The Born charges, as means over directions and each element's atoms, are 1.37 for Cs, −1.07 for N, 0.35 for H, 3.13 for S and −1.37 for O. A line's dipole needn't follow from the mean Born charges, since their principal values run from −1.64 to −0.72 for N, from 0.15 to 0.65 for H and from −2.20 to −0.88 for O.", "The lowest vibration at Γ, at 24i cm⁻¹, is too near zero to tell whether the crystal would distort.", "The remaining notes are on the crystal's structure and ground state.", "Another structure of this formula, a measured one (COD 8101552) in space group P2_1/c, lies 26 meV per atom below the crystal."]}, "run_times": {"this_property": ["r²SCAN DFPT Γ-point phonons, permittivity and Born charges with their ground state (32 atoms, 24 k-points, further k-points of its own for the field's response): 2.5 min on 16 vCPUs (Intel Xeon)."]}}